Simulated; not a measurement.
{"formula": "VRh6Ir2", "space_group": "C2/m", "property": "Mössbauer parameters", "of": {"nucleus": "193Ir"}, "method": {"name": "r²SCAN", "program": "dft", "known_error": "These runs use's own PAW data, which differ from the ground state's."}, "notes": ["Spin–orbit coupling is left out, which can move the gradients at and beside Ir. In our tests it moved some heavy elements' by next to nothing, and Bi's in Bi₂Se₃ by over half."], "values": {"sites": {"Ir": {"isomer_shift_mm_per_s": 0.85, "quadrupole_splitting_mm_per_s": 0.62, "Vzz_1e21_V_per_m2": 3.9, "asymmetry": 0.37, "Vzz_axis": "at 62° to its shortest bond (to Rh)"}}}, "structure": {"cell": {"a": 13.997, "b": 2.699, "c": 6.74, "beta": 103.63}, "sites": [["V", "2a", 0, 0, 0], ["Rh", "4i", 0.0733, 0, 0.6671], ["Rh", "4i", 0.256, 0, 0.3273], ["Rh", "4i", 0.3396, 0, 0.0047], ["Ir", "4i", 0.4089, 0, 0.6763]], "relaxed_in": "r²SCAN", "starting_structure": "a calculated one from the Alexandria database"}, "ground_state": {"method": "r²SCAN", "program": "dft", "energy_above_hull_meV_per_atom": 43, "magnetic_order": "none"}, "notes_on_the_results": {"notes": ["The parameters are for atoms at rest. Velocities are for the γ ray of 73 keV. The splitting has the sign of eQVzz, for the ground level's tabulated quadrupole moment Q of +751 mb (Stone, IAEA, INDC(NDS)-0833, 2021).", "By Löwdin's projections in the DFT code, Ir's d orbitals hold 7.86 electrons, and dxy + dx²−y² − (dxz + dyz)/2 − dz² is +0.05, with z along the axis of Vzz. These counts move charge from anions to cations, so they compare only between sites with like neighbours, and to about 0.03 electron. A positive imbalance makes Vzz more positive, but uneven p orbitals, which aren't counted, often outweigh it.", "The isomer shift is against Ir metal, from the density at the nucleus by a straight line that is fitted to the measured shifts of 7 sites. So few sites make the known error itself unsure, and five of them are complex ions, which we calculated in salts of our own choice."]}, "run_times": {"this_property": ["r²SCAN single point with electric field gradients (9 atoms, 3,600 k-points): 1.7 min on 16 vCPUs (Intel Xeon).", "r²SCAN single point with electric field gradients on a coarser k-mesh as a check (9 atoms, 1,536 k-points): 62 s on 4 vCPUs (Intel Xeon).", "r²SCAN single point (9 atoms, 756 k-points): 31 s on 16 vCPUs (Intel Xeon).", "Together these used 40 vCPU-minutes."]}}